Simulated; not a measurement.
{"material": "amorphous Ga₀.₉Er₀.₁O₁.₀₉N₀.₂₇ on GaN", "family": "amorphous insulators on GaN and silicon carbide", "design": {"channel": "GaN", "host": "Ga", "guest": "Er", "share": 0.1, "nitrogen": 0.2}, "what": "one periodic stack of amorphous Ga₀.₉Er₀.₁O₁.₀₉N₀.₂₇ and GaN(0001), with two interfaces", "formula": "Er6Ga171H18N137O69", "method": "Quenched from the melt with the learned potential PET-MAD, and partly relaxed in r²SCAN (our DFT code) with the channel's inner planes held. The barriers use this stack's line-up, HSE06 edges for the channel, and dielectric-dependent PBE0 edges for the vibrating glass. The channel is two mirrored halves, whose backs are capped with hydrogen and face each other across a gap.", "check_against_measurements": {"summary": "Barriers for holes were compared with 18 photoemission values from three groups, mostly of simple oxides on GaN. A change of insulator within one group's values was 0.63 eV off, against 1.03 eV for predicting no change, but among the metal oxides alone it was hardly better than predicting no change. Barriers for electrons failed the same check (1.6 eV off, no better than no change), and oxynitrides, the interface's own dipole and the other properties are unchecked.", "properties": {"barrier for holes": {"bar": "missed, with an error in a change of 0.63 eV, where 0.5 was allowed and predicting no change gives 1.03", "least_change_taken_as_resolved": "0.65 eV"}}, "failed": {"barrier for electrons": "an error in a change of 1.63 eV, against a bar of 0.50 and 1.60 for predicting no change"}}, "known_limit": "Against 12 measured cases on GaN and SiC, ten of this method's conduction edges were within about 0.8 eV, as often high as low. MgO's was about 3 eV too low, and that of an oxide of Al and Ti 1.5 eV too high. So a change in the barrier for electrons between insulators was no better than predicting none. Where our DFT code holds a lanthanide's 4f shell in the core, it uses pslibrary's PAW files with an added f projector. That projector was set by agreement with VASP, so a repeat in VASP isn't wholly independent.", "caveats": ["The learned potential treated Er as Y. DFT has Er with its 4f shell in the core, so the edges leave out any 4f levels.", "By our own rule, a cell is partly crystallised if its cations' strongest Bragg peak is over half a perfect crystal's. Glassy ones have 0.15 to 0.4 of it, and some lie between.", "The hybrid's gaps of these glasses can miss those of real films by about 2 eV either way. Silica's is 9.9 eV against a measured 8.9 (Afanas'ev and Stesmans, 2000), and MgO's barriers on GaN are 2.3 eV for holes and 0.1 for electrons, against a measured 1.2 and 2.8 (Supardan and colleagues, 2019)."], "against_photoemission": "This very pair wasn't compared. In the check's Ga₂O₃ on GaN, the insulator's conduction edge over the channel's valence edge is 0.38 eV below one group's measured value, and the barrier for holes is within 0.1 eV of one group's measured value. Nitrogen moves the valence edge, and this design may miss by another amount.", "quench_ps": 13.8, "partly_crystallised": false, "strongest_bragg_peak_of_the_cations": 0.304, "barriers_ev": {"electrons": 0.549, "holes": 0.185}, "r2scan_gap_at_one_k_point_ev": 1.47, "largest_force_left_ev_angstrom": 0.082, "structure_from_learned_potential": {"lattice_angstrom": [[9.567, 5.524, 0.0], [-9.567, 5.524, 0.0], [0.0, 0.0, 48.869]], "sites_fractional": [["Ga", 0.9976, 0.4921, 0.5753], ["Ga", 0.1646, 0.8291, 0.5735], ["Ga", 0.9902, 0.9915, 0.5724], ["Ga", 0.1607, 0.3232, 0.5723], ["Ga", 0.3275, 0.6609, 0.572], ["Ga", 0.326, 0.1601, 0.5745], ["Ga", 0.4908, 0.4917, 0.5767], ["Ga", 0.663, 0.8269, 0.5721], ["Ga", 0.4985, 0.9947, 0.5727], ["Ga", 0.6589, 0.3245, 0.5742], ["Ga", 0.8307, 0.6569, 0.5764], ["Ga", 0.8278, 0.1642, 0.5754], ["N", 0.1624, 0.6627, 0.5602], ["N", 0.3314, 0.9964, 0.5613], ["N", 0.1595, 0.1568, 0.5603], ["N", 0.3291, 0.4931, 0.561], ["N", 0.4963, 0.8271, 0.5602], ["N", 0.4921, 0.3277, 0.5617], ["N", 0.6629, 0.6568, 0.5623], ["N", 0.8266, 0.9974, 0.5606], ["N", 0.6623, 0.1621, 0.5606], ["N", 0.8291, 0.4923, 0.5621], ["N", 0.9938, 0.8251, 0.5615], ["N", 0.9953, 0.3263, 0.5608], ["Ga", 0.1657, 0.666, 0.5207], ["Ga", 0.3331, 0.9998, 0.5211], ["Ga", 0.1662, 0.1655, 0.5206], ["Ga", 0.3337, 0.4991, 0.521], ["Ga", 0.4996, 0.8328, 0.5204], ["Ga", 0.499, 0.333, 0.5216], ["Ga", 0.6663, 0.6642, 0.5217], ["Ga", 0.8326, 0.0007, 0.5208], ["Ga", 0.6668, 0.1667, 0.5209], ["Ga", 0.8332, 0.4993, 0.5218], ["Ga", 0.9988, 0.8316, 0.5212], ["Ga", 0.9989, 0.3327, 0.5211], ["N", 0.0, 0.5, 0.5079], ["N", 0.1667, 0.8333, 0.5079], ["N", 0.0, 0.0, 0.5079], ["N", 0.1667, 0.3333, 0.5079], ["N", 0.3333, 0.6667, 0.5079], ["N", 0.3333, 0.1667, 0.5079], ["N", 0.5, 0.5, 0.5079], ["N", 0.6667, 0.8333, 0.5079], ["N", 0.5, 0.0, 0.5079], ["N", 0.6667, 0.3333, 0.5079], ["N", 0.8333, 0.6667, 0.5079], ["N", 0.8333, 0.1667, 0.5079], ["Ga", 0.0, 0.5, 0.4678], ["Ga", 0.1667, 0.8333, 0.4678], ["Ga", 0.0, 0.0, 0.4678], ["Ga", 0.1667, 0.3333, 0.4678], ["Ga", 0.3333, 0.6667, 0.4678], ["Ga", 0.3333, 0.1667, 0.4678], ["Ga", 0.5, 0.5, 0.4678], ["Ga", 0.6667, 0.8333, 0.4678], ["Ga", 0.5, 0.0, 0.4678], ["Ga", 0.6667, 0.3333, 0.4678], ["Ga", 0.8333, 0.6667, 0.4678], ["Ga", 0.8333, 0.1667, 0.4678], ["N", 0.1667, 0.6667, 0.4547], ["N", 0.3333, 1.0, 0.4547], ["N", 0.1667, 0.1667, 0.4547], ["N", 0.3333, 0.5, 0.4547], ["N", 0.5, 0.8333, 0.4547], ["N", 0.5, 0.3333, 0.4547], ["N", 0.6667, 0.6667, 0.4547], ["N", 0.8333, 1.0, 0.4547], ["N", 0.6667, 0.1667, 0.4547], ["N", 0.8333, 0.5, 0.4547], ["N", 0.0, 0.8333, 0.4547], ["N", 1.0, 0.3333, 0.4547], ["Ga", 0.1667, 0.6667, 0.4147], ["Ga", 0.3333, 1.0, 0.4147], ["Ga", 0.1667, 0.1667, 0.4147], ["Ga", 0.3333, 0.5, 0.4147], ["Ga", 0.5, 0.8333, 0.4147], ["Ga", 0.5, 0.3333, 0.4147], ["Ga", 0.6667, 0.6667, 0.4147], ["Ga", 0.8333, 1.0, 0.4147], ["Ga", 0.6667, 0.1667, 0.4147], ["Ga", 0.8333, 0.5, 0.4147], ["Ga", 0.0, 0.8333, 0.4147], ["Ga", 1.0, 0.3333, 0.4147], ["N", 0.0, 0.5, 0.4016], ["N", 0.1667, 0.8333, 0.4016], ["N", 0.0, 0.0, 0.4016], ["N", 0.1667, 0.3333, 0.4016], ["N", 0.3333, 0.6667, 0.4016], ["N", 0.3333, 0.1667, 0.4016], ["N", 0.5, 0.5, 0.4016], ["N", 0.6667, 0.8333, 0.4016], ["N", 0.5, 0.0, 0.4016], ["N", 0.6667, 0.3333, 0.4016], ["N", 0.8333, 0.6667, 0.4016], ["N", 0.8333, 0.1667, 0.4016], ["Ga", 0.0, 0.5, 0.3616], ["Ga", 0.1667, 0.8333, 0.3616], ["Ga", 0.0, 0.0, 0.3616], ["Ga", 0.1667, 0.3333, 0.3616], ["Ga", 0.3333, 0.6667, 0.3616], ["Ga", 0.3333, 0.1667, 0.3616], ["Ga", 0.5, 0.5, 0.3616], ["Ga", 0.6667, 0.8333, 0.3616], ["Ga", 0.5, 0.0, 0.3616], ["Ga", 0.6667, 0.3333, 0.3616], ["Ga", 0.8333, 0.6667, 0.3616], ["Ga", 0.8333, 0.1667, 0.3616], ["N", 0.1667, 0.6667, 0.3485], ["N", 0.3333, 1.0, 0.3485], ["N", 0.1667, 0.1667, 0.3485], ["N", 0.3333, 0.5, 0.3485], ["N", 0.5, 0.8333, 0.3485], ["N", 0.5, 0.3333, 0.3485], ["N", 0.6667, 0.6667, 0.3485], ["N", 0.8333, 1.0, 0.3485], ["N", 0.6667, 0.1667, 0.3485], ["N", 0.8333, 0.5, 0.3485], ["N", 0.0, 0.8333, 0.3485], ["N", 1.0, 0.3333, 0.3485], ["H", 0.3333, 1.0, 0.3276], ["H", 0.1667, 0.1667, 0.3276], ["H", 0.3333, 0.5, 0.3276], ["H", 0.5, 0.8333, 0.3276], ["H", 0.6667, 0.6667, 0.3276], ["H", 0.6667, 0.1667, 0.3276], ["H", 0.8333, 0.5, 0.3276], ["H", 0.0, 0.8333, 0.3276], ["H", 1.0, 0.3333, 0.3276], ["Ga", 0.0002, 0.5057, 0.0014], ["Ga", 0.1699, 0.8321, 0.9974], ["Ga", 0.9989, 0.9972, 0.0014], ["Ga", 0.1627, 0.3326, 0.001], ["Ga", 0.3312, 0.6674, 0.9978], ["Ga", 0.3289, 0.1637, 0.9995], ["Ga", 0.4944, 0.4985, 0.0], ["Ga", 0.6645, 0.8372, 0.0002], ["Ga", 0.5002, 0.0026, 0.0016], ["Ga", 0.6638, 0.3396, 0.0008], ["Ga", 0.8298, 0.6673, 0.002], ["Ga", 0.8303, 0.1702, 0.0017], ["N", 0.1673, 0.6689, 0.013], ["N", 0.3293, 0.9986, 0.0129], ["N", 0.1646, 0.166, 0.0133], ["N", 0.3296, 0.4998, 0.0125], ["N", 0.497, 0.833, 0.013], ["N", 0.4936, 0.3321, 0.0134], ["N", 0.6615, 0.667, 0.0126], ["N", 0.8341, 0.0036, 0.0134], ["N", 0.6666, 0.1725, 0.0141], ["N", 0.832, 0.5026, 0.0142], ["N", 0.0016, 0.8317, 0.0128], ["N", 0.9994, 0.3373, 0.0132], ["Ga", 0.1676, 0.6679, 0.0528], ["Ga", 0.3321, 0.9995, 0.0529], ["Ga", 0.1671, 0.1667, 0.0533], ["Ga", 0.3331, 0.5006, 0.0528], ["Ga", 0.4992, 0.8327, 0.0529], ["Ga", 0.499, 0.3329, 0.0532], ["Ga", 0.6656, 0.6666, 0.0531], ["Ga", 0.8335, 0.0004, 0.0534], ["Ga", 0.6667, 0.1676, 0.0536], ["Ga", 0.8331, 0.4999, 0.0537], ["Ga", 0.0013, 0.8331, 0.053], ["Ga", 0.0002, 0.3341, 0.0535], ["N", 0.0, 0.5, 0.0662], ["N", 0.1667, 0.8333, 0.0662], ["N", 0.0, 0.0, 0.0662], ["N", 0.1667, 0.3333, 0.0662], ["N", 0.3333, 0.6667, 0.0662], ["N", 0.3333, 0.1667, 0.0662], ["N", 0.5, 0.5, 0.0662], ["N", 0.6667, 0.8333, 0.0662], ["N", 0.5, 0.0, 0.0662], ["N", 0.6667, 0.3333, 0.0662], ["N", 0.8333, 0.6667, 0.0662], ["N", 0.8333, 0.1667, 0.0662], ["Ga", 0.0, 0.5, 0.1063], ["Ga", 0.1667, 0.8333, 0.1063], ["Ga", 0.0, 0.0, 0.1063], ["Ga", 0.1667, 0.3333, 0.1063], ["Ga", 0.3333, 0.6667, 0.1063], ["Ga", 0.3333, 0.1667, 0.1063], ["Ga", 0.5, 0.5, 0.1063], ["Ga", 0.6667, 0.8333, 0.1063], ["Ga", 0.5, 0.0, 0.1063], ["Ga", 0.6667, 0.3333, 0.1063], ["Ga", 0.8333, 0.6667, 0.1063], ["Ga", 0.8333, 0.1667, 0.1063], ["N", 0.1667, 0.6667, 0.1194], ["N", 0.3333, 1.0, 0.1194], ["N", 0.1667, 0.1667, 0.1194], ["N", 0.3333, 0.5, 0.1194], ["N", 0.5, 0.8333, 0.1194], ["N", 0.5, 0.3333, 0.1194], ["N", 0.6667, 0.6667, 0.1194], ["N", 0.8333, 1.0, 0.1194], ["N", 0.6667, 0.1667, 0.1194], ["N", 0.8333, 0.5, 0.1194], ["N", 0.0, 0.8333, 0.1194], ["N", 1.0, 0.3333, 0.1194], ["Ga", 0.1667, 0.6667, 0.1594], ["Ga", 0.3333, 1.0, 0.1594], ["Ga", 0.1667, 0.1667, 0.1594], ["Ga", 0.3333, 0.5, 0.1594], ["Ga", 0.5, 0.8333, 0.1594], ["Ga", 0.5, 0.3333, 0.1594], ["Ga", 0.6667, 0.6667, 0.1594], ["Ga", 0.8333, 1.0, 0.1594], ["Ga", 0.6667, 0.1667, 0.1594], ["Ga", 0.8333, 0.5, 0.1594], ["Ga", 0.0, 0.8333, 0.1594], ["Ga", 1.0, 0.3333, 0.1594], ["N", 0.0, 0.5, 0.1725], ["N", 0.1667, 0.8333, 0.1725], ["N", 0.0, 0.0, 0.1725], ["N", 0.1667, 0.3333, 0.1725], ["N", 0.3333, 0.6667, 0.1725], ["N", 0.3333, 0.1667, 0.1725], ["N", 0.5, 0.5, 0.1725], ["N", 0.6667, 0.8333, 0.1725], ["N", 0.5, 0.0, 0.1725], ["N", 0.6667, 0.3333, 0.1725], ["N", 0.8333, 0.6667, 0.1725], ["N", 0.8333, 0.1667, 0.1725], ["Ga", 0.0, 0.5, 0.2126], ["Ga", 0.1667, 0.8333, 0.2126], ["Ga", 0.0, 0.0, 0.2126], ["Ga", 0.1667, 0.3333, 0.2126], ["Ga", 0.3333, 0.6667, 0.2126], ["Ga", 0.3333, 0.1667, 0.2126], ["Ga", 0.5, 0.5, 0.2126], ["Ga", 0.6667, 0.8333, 0.2126], ["Ga", 0.5, 0.0, 0.2126], ["Ga", 0.6667, 0.3333, 0.2126], ["Ga", 0.8333, 0.6667, 0.2126], ["Ga", 0.8333, 0.1667, 0.2126], ["N", 0.1667, 0.6667, 0.2257], ["N", 0.3333, 1.0, 0.2257], ["N", 0.1667, 0.1667, 0.2257], ["N", 0.3333, 0.5, 0.2257], ["N", 0.5, 0.8333, 0.2257], ["N", 0.5, 0.3333, 0.2257], ["N", 0.6667, 0.6667, 0.2257], ["N", 0.8333, 1.0, 0.2257], ["N", 0.6667, 0.1667, 0.2257], ["N", 0.8333, 0.5, 0.2257], ["N", 0.0, 0.8333, 0.2257], ["N", 1.0, 0.3333, 0.2257], ["H", 0.3333, 1.0, 0.2466], ["H", 0.1667, 0.1667, 0.2466], ["H", 0.3333, 0.5, 0.2466], ["H", 0.5, 0.8333, 0.2466], ["H", 0.6667, 0.6667, 0.2466], ["H", 0.6667, 0.1667, 0.2466], ["H", 0.8333, 0.5, 0.2466], ["H", 0.0, 0.8333, 0.2466], ["H", 1.0, 0.3333, 0.2466], ["O", 0.5596, 0.1441, 0.9161], ["Ga", 0.1877, 0.0767, 0.6879], ["Ga", 0.0988, 0.336, 0.6803], ["N", 0.0246, 0.503, 0.6131], ["O", 0.8539, 0.8518, 0.8761], ["Ga", 0.6631, 0.1626, 0.7902], ["Er", 0.0483, 0.2989, 0.8345], ["Er", 0.4915, 0.2373, 0.8317], ["O", 0.4588, 0.6897, 0.8112], ["O", 0.3409, 0.6564, 0.6101], ["N", 0.3467, 0.8869, 0.7555], ["O", 0.7835, 0.3843, 0.7287], ["O", 0.2336, 0.5759, 0.7632], ["Ga", 0.6063, 0.143, 0.635], ["N", 0.1651, 0.8196, 0.9568], ["Ga", 0.184, 0.9889, 0.9411], ["O", 0.382, 0.259, 0.8675], ["Ga", 0.4173, 0.6612, 0.7743], ["Ga", 0.4842, 0.9197, 0.8787], ["O", 0.4516, 0.5265, 0.7611], ["O", 0.6667, 0.1186, 0.7531], ["N", 0.0965, 0.0511, 0.7211], ["Ga", 0.4985, 0.8155, 0.6244], ["O", 0.2616, 0.4524, 0.8492], ["Ga", 0.9895, 0.1592, 0.9471], ["Ga", 0.083, 0.7326, 0.696], ["O", 0.5857, 0.4204, 0.9102], ["O", 0.1047, 0.3196, 0.7161], ["O", 0.2378, 0.7833, 0.8082], ["Ga", 0.0024, 0.8287, 0.8874], ["O", 0.2254, 0.927, 0.6967], ["O", 0.0013, 0.9909, 0.9626], ["Ga", 0.665, 0.7159, 0.7419], ["N", 0.3274, 0.1605, 0.9588], ["O", 0.1145, 0.24, 0.7942], ["Ga", 0.9184, 0.0141, 0.7201], ["O", 0.2856, 0.3239, 0.9102], ["O", 0.4919, 0.4743, 0.6155], ["O", 0.2196, 0.6692, 0.707], ["Ga", 0.2042, 0.1547, 0.8849], ["O", 0.6924, 0.5656, 0.7491], ["Ga", 0.826, 0.3512, 0.95], ["Ga", 0.1215, 0.1321, 0.6286], ["Ga", 0.6413, 0.8881, 0.6831], ["Ga", 0.6636, 0.7585, 0.8868], ["O", 0.5055, 0.0023, 0.8046], ["O", 0.8549, 0.8609, 0.744], ["O", 0.3044, 0.0873, 0.8122], ["O", 0.9615, 0.986, 0.6105], ["O", 0.1861, 0.5905, 0.9032], ["O", 0.6914, 0.052, 0.6584], ["Ga", 0.2836, 0.6602, 0.6734], ["O", 0.6573, 0.8171, 0.6104], ["O", 0.9309, 0.3255, 0.6708], ["O", 0.7677, 0.8271, 0.6623], ["N", 0.1483, 0.9897, 0.9044], ["O", 0.6971, 0.7028, 0.9224], ["Ga", 0.8436, 0.5706, 0.7312], ["O", 0.4827, 0.4794, 0.9611], ["Ga", 0.5266, 0.3071, 0.6815], ["O", 0.4679, 0.7772, 0.6612], ["Ga", 0.1745, 0.4835, 0.624], ["O", 0.8246, 0.6713, 0.963], ["N", 0.5868, 0.4892, 0.6655], ["Ga", 0.5133, 0.4101, 0.7771], ["O", 0.8306, 0.3628, 0.9133], ["O", 0.8832, 0.2161, 0.8689], ["O", 0.4964, 0.4362, 0.8158], ["N", 0.8341, 0.6523, 0.6181], ["Ga", 0.7293, 0.1925, 0.8515], ["O", 0.5233, 0.9359, 0.706], ["O", 0.3342, 0.2581, 0.6726], ["N", 0.3445, 0.7722, 0.8572], ["O", 0.2797, 0.1301, 0.6116], ["O", 0.4218, 0.859, 0.9151], ["Ga", 0.2061, 0.7089, 0.7446], ["Ga", 0.9847, 0.6743, 0.9473], ["Ga", 0.4151, 0.0109, 0.6946], ["Ga", 0.7163, 0.6628, 0.6819], ["O", 0.0609, 0.1412, 0.8641], ["O", 0.3353, 0.2621, 0.7642], ["Ga", 0.0453, 0.8872, 0.7433], ["Ga", 0.6586, 0.473, 0.6293], ["O", 0.1628, 0.3136, 0.6105], ["Ga", 0.2034, 0.1381, 0.7889], ["O", 0.7999, 0.1771, 0.6123], ["O", 0.1623, 0.8267, 0.6119], ["O", 0.517, 0.0312, 0.9649], ["N", 0.4966, 0.5987, 0.8732], ["N", 0.8758, 0.0385, 0.9211], ["Er", 0.6371, 0.9916, 0.9318], ["O", 0.3209, 0.651, 0.9612], ["O", 0.9807, 0.5143, 0.9628], ["O", 0.0292, 0.7252, 0.861], ["O", 0.0319, 0.1717, 0.6569], ["O", 0.944, 0.6681, 0.9113], ["O", 0.6617, 0.2811, 0.6627], ["O", 0.1262, 0.9534, 0.7767], ["Ga", 0.526, 0.9371, 0.7446], ["O", 0.5398, 0.087, 0.8588], ["O", 0.623, 0.7237, 0.7052], ["O", 0.1519, 0.3025, 0.9621], ["Ga", 0.4221, 0.8328, 0.8218], ["Ga", 0.8173, 0.821, 0.6269], ["O", 0.6856, 0.8703, 0.9634], ["Ga", 0.5065, 0.1802, 0.9496], ["O", 0.7889, 0.037, 0.7051], ["Er", 0.7522, 0.2201, 0.6985], ["O", 0.8475, 0.1992, 0.9628], ["O", 0.4208, 0.0392, 0.6554], ["Ga", 0.8736, 0.0436, 0.8819], ["N", 0.5925, 0.2892, 0.7824], ["Er", 0.2137, 0.3634, 0.7531], ["Ga", 0.4416, 0.5428, 0.8344], ["O", 0.1245, 0.6899, 0.661], ["Ga", 0.1549, 0.7048, 0.8407], ["O", 0.5042, 0.9788, 0.6109], ["Ga", 0.2642, 0.9816, 0.6342], ["O", 0.573, 0.8062, 0.7576], ["Ga", 0.2943, 0.9463, 0.7872], ["N", 0.514, 0.1922, 0.7108], ["N", 0.2526, 0.4825, 0.6595], ["O", 0.7978, 0.2092, 0.8163], ["Ga", 0.2719, 0.7232, 0.9334], ["O", 0.7186, 0.3569, 0.862], ["Ga", 0.3199, 0.3248, 0.9468], ["Ga", 0.8734, 0.1773, 0.6454], ["N", 0.6589, 0.9281, 0.885], ["Ga", 0.6023, 0.2574, 0.7446], ["Ga", 0.02, 0.6547, 0.6282], ["Er", 0.9654, 0.5153, 0.8825], ["O", 0.1264, 0.9965, 0.6535], ["Ga", 0.6541, 0.3056, 0.8973], ["Ga", 0.655, 0.5313, 0.9424], ["N", 0.6641, 0.3571, 0.9615], ["O", 0.0596, 0.5097, 0.8438], ["Ga", 0.4473, 0.4218, 0.8881], ["N", 0.0358, 0.7112, 0.7362], ["Ga", 0.822, 0.8656, 0.9415], ["Ga", 0.4019, 0.4403, 0.6522], ["O", 0.6296, 0.3075, 0.6119], ["O", 0.8691, 0.6517, 0.6944], ["Ga", 0.3086, 0.6012, 0.8749]]}, "structure_after_r2scan": {"lattice_angstrom": [[9.567, 5.524, 0.0], [-9.567, 5.524, 0.0], [0.0, 0.0, 48.869]], "sites_fractional": [["Ga", 0.0032, 0.4958, 0.5759], ["Ga", 0.1703, 0.834, 0.5735], ["Ga", 0.9965, 0.9972, 0.5723], ["Ga", 0.1662, 0.3282, 0.5727], ["Ga", 0.3328, 0.6654, 0.5726], ["Ga", 0.3315, 0.1646, 0.574], ["Ga", 0.4965, 0.4958, 0.5771], ["Ga", 0.6677, 0.8303, 0.5722], ["Ga", 0.5037, 0.9985, 0.5729], ["Ga", 0.664, 0.3294, 0.5741], ["Ga", 0.8369, 0.6615, 0.5764], ["Ga", 0.8326, 0.1682, 0.5755], ["N", 0.1676, 0.6669, 0.5604], ["N", 0.3367, 0.0004, 0.5611], ["N", 0.1647, 0.162, 0.5602], ["N", 0.3344, 0.4976, 0.5612], ["N", 0.5009, 0.8307, 0.5602], ["N", 0.4973, 0.3321, 0.5615], ["N", 0.6678, 0.6603, 0.5623], ["N", 0.8313, 0.0011, 0.5606], ["N", 0.6672, 0.1663, 0.5606], ["N", 0.8348, 0.4963, 0.5621], ["N", 0.9994, 0.83, 0.5614], ["N", 0.0002, 0.3301, 0.5609], ["Ga", 0.1663, 0.6664, 0.521], ["Ga", 0.3338, 0.0002, 0.5211], ["Ga", 0.1666, 0.1663, 0.5206], ["Ga", 0.3343, 0.4997, 0.5212], ["Ga", 0.4999, 0.833, 0.5205], ["Ga", 0.4997, 0.3337, 0.5216], ["Ga", 0.6668, 0.6645, 0.5218], ["Ga", 0.833, 0.0012, 0.5209], ["Ga", 0.6673, 0.1672, 0.521], ["Ga", 0.834, 0.4999, 0.5219], ["Ga", 0.9994, 0.8321, 0.5213], ["Ga", 0.9996, 0.3331, 0.5213], ["N", 0.0, 0.5, 0.5079], ["N", 0.1667, 0.8333, 0.5079], ["N", 0.0, 0.0, 0.5079], ["N", 0.1667, 0.3333, 0.5079], ["N", 0.3333, 0.6667, 0.5079], ["N", 0.3333, 0.1667, 0.5079], ["N", 0.5, 0.5, 0.5079], ["N", 0.6667, 0.8333, 0.5079], ["N", 0.5, 0.0, 0.5079], ["N", 0.6667, 0.3333, 0.5079], ["N", 0.8333, 0.6667, 0.5079], ["N", 0.8333, 0.1667, 0.5079], ["Ga", 0.0, 0.5, 0.4678], ["Ga", 0.1667, 0.8333, 0.4678], ["Ga", 0.0, 0.0, 0.4678], ["Ga", 0.1667, 0.3333, 0.4678], ["Ga", 0.3333, 0.6667, 0.4678], ["Ga", 0.3333, 0.1667, 0.4678], ["Ga", 0.5, 0.5, 0.4678], ["Ga", 0.6667, 0.8333, 0.4678], ["Ga", 0.5, 0.0, 0.4678], ["Ga", 0.6667, 0.3333, 0.4678], ["Ga", 0.8333, 0.6667, 0.4678], ["Ga", 0.8333, 0.1667, 0.4678], ["N", 0.1667, 0.6667, 0.4547], ["N", 0.3333, 1.0, 0.4547], ["N", 0.1667, 0.1667, 0.4547], ["N", 0.3333, 0.5, 0.4547], ["N", 0.5, 0.8333, 0.4547], ["N", 0.5, 0.3333, 0.4547], ["N", 0.6667, 0.6667, 0.4547], ["N", 0.8333, 1.0, 0.4547], ["N", 0.6667, 0.1667, 0.4547], ["N", 0.8333, 0.5, 0.4547], ["N", 0.0, 0.8333, 0.4547], ["N", 1.0, 0.3333, 0.4547], ["Ga", 0.1667, 0.6667, 0.4147], ["Ga", 0.3333, 1.0, 0.4147], ["Ga", 0.1667, 0.1667, 0.4147], ["Ga", 0.3333, 0.5, 0.4147], ["Ga", 0.5, 0.8333, 0.4147], ["Ga", 0.5, 0.3333, 0.4147], ["Ga", 0.6667, 0.6667, 0.4147], ["Ga", 0.8333, 1.0, 0.4147], ["Ga", 0.6667, 0.1667, 0.4147], ["Ga", 0.8333, 0.5, 0.4147], ["Ga", 0.0, 0.8333, 0.4147], ["Ga", 1.0, 0.3333, 0.4147], ["N", 0.0, 0.5, 0.4016], ["N", 0.1667, 0.8333, 0.4016], ["N", 0.0, 0.0, 0.4016], ["N", 0.1667, 0.3333, 0.4016], ["N", 0.3333, 0.6667, 0.4016], ["N", 0.3333, 0.1667, 0.4016], ["N", 0.5, 0.5, 0.4016], ["N", 0.6667, 0.8333, 0.4016], ["N", 0.5, 0.0, 0.4016], ["N", 0.6667, 0.3333, 0.4016], ["N", 0.8333, 0.6667, 0.4016], ["N", 0.8333, 0.1667, 0.4016], ["Ga", 0.0, 0.5, 0.3616], ["Ga", 0.1667, 0.8333, 0.3616], ["Ga", 0.0, 0.0, 0.3616], ["Ga", 0.1667, 0.3333, 0.3616], ["Ga", 0.3333, 0.6667, 0.3616], ["Ga", 0.3333, 0.1667, 0.3616], ["Ga", 0.5, 0.5, 0.3616], ["Ga", 0.6667, 0.8333, 0.3616], ["Ga", 0.5, 0.0, 0.3616], ["Ga", 0.6667, 0.3333, 0.3616], ["Ga", 0.8333, 0.6667, 0.3616], ["Ga", 0.8333, 0.1667, 0.3616], ["N", 0.1667, 0.6667, 0.3485], ["N", 0.3333, 1.0, 0.3485], ["N", 0.1667, 0.1667, 0.3485], ["N", 0.3333, 0.5, 0.3485], ["N", 0.5, 0.8333, 0.3485], ["N", 0.5, 0.3333, 0.3485], ["N", 0.6667, 0.6667, 0.3485], ["N", 0.8333, 1.0, 0.3485], ["N", 0.6667, 0.1667, 0.3485], ["N", 0.8333, 0.5, 0.3485], ["N", 0.0, 0.8333, 0.3485], ["N", 1.0, 0.3333, 0.3485], ["H", 0.3333, 1.0, 0.3276], ["H", 0.1667, 0.1667, 0.3276], ["H", 0.3333, 0.5, 0.3276], ["H", 0.5, 0.8333, 0.3276], ["H", 0.6667, 0.6667, 0.3276], ["H", 0.6667, 0.1667, 0.3276], ["H", 0.8333, 0.5, 0.3276], ["H", 0.0, 0.8333, 0.3276], ["H", 1.0, 0.3333, 0.3276], ["Ga", 0.0023, 0.5066, 0.0013], ["Ga", 0.1723, 0.8331, 0.9972], ["Ga", 0.0007, 0.9979, 0.0012], ["Ga", 0.1648, 0.3334, 0.0008], ["Ga", 0.3329, 0.6682, 0.9976], ["Ga", 0.3316, 0.1649, 0.9992], ["Ga", 0.497, 0.4999, 0.9998], ["Ga", 0.6664, 0.8388, 0.9995], ["Ga", 0.5023, 0.0031, 0.0012], ["Ga", 0.6664, 0.3408, 0.0006], ["Ga", 0.8324, 0.6682, 0.0017], ["Ga", 0.8321, 0.171, 0.0014], ["N", 0.1695, 0.67, 0.013], ["N", 0.3319, 0.9998, 0.0127], ["N", 0.1667, 0.1667, 0.0132], ["N", 0.3317, 0.5007, 0.0123], ["N", 0.4991, 0.8338, 0.0129], ["N", 0.496, 0.3334, 0.0133], ["N", 0.6641, 0.6687, 0.0124], ["N", 0.836, 0.0047, 0.0133], ["N", 0.6685, 0.1732, 0.014], ["N", 0.8342, 0.5037, 0.0143], ["N", 0.0037, 0.8327, 0.0127], ["N", 0.0015, 0.3381, 0.0132], ["Ga", 0.1678, 0.6681, 0.0527], ["Ga", 0.3324, 0.9996, 0.0527], ["Ga", 0.1673, 0.1667, 0.0531], ["Ga", 0.3333, 0.5007, 0.0526], ["Ga", 0.4994, 0.8329, 0.0527], ["Ga", 0.4991, 0.333, 0.053], ["Ga", 0.6659, 0.6669, 0.0529], ["Ga", 0.8336, 0.0005, 0.0532], ["Ga", 0.6668, 0.1676, 0.0535], ["Ga", 0.8333, 0.5001, 0.0537], ["Ga", 0.0015, 0.8332, 0.0529], ["Ga", 0.0005, 0.3342, 0.0533], ["N", 0.0, 0.5, 0.0662], ["N", 0.1667, 0.8333, 0.0662], ["N", 0.0, 0.0, 0.0662], ["N", 0.1667, 0.3333, 0.0662], ["N", 0.3333, 0.6667, 0.0662], ["N", 0.3333, 0.1667, 0.0662], ["N", 0.5, 0.5, 0.0662], ["N", 0.6667, 0.8333, 0.0662], ["N", 0.5, 0.0, 0.0662], ["N", 0.6667, 0.3333, 0.0662], ["N", 0.8333, 0.6667, 0.0662], ["N", 0.8333, 0.1667, 0.0662], ["Ga", 0.0, 0.5, 0.1063], ["Ga", 0.1667, 0.8333, 0.1063], ["Ga", 0.0, 0.0, 0.1063], ["Ga", 0.1667, 0.3333, 0.1063], ["Ga", 0.3333, 0.6667, 0.1063], ["Ga", 0.3333, 0.1667, 0.1063], ["Ga", 0.5, 0.5, 0.1063], ["Ga", 0.6667, 0.8333, 0.1063], ["Ga", 0.5, 0.0, 0.1063], ["Ga", 0.6667, 0.3333, 0.1063], ["Ga", 0.8333, 0.6667, 0.1063], ["Ga", 0.8333, 0.1667, 0.1063], ["N", 0.1667, 0.6667, 0.1194], ["N", 0.3333, 1.0, 0.1194], ["N", 0.1667, 0.1667, 0.1194], ["N", 0.3333, 0.5, 0.1194], ["N", 0.5, 0.8333, 0.1194], ["N", 0.5, 0.3333, 0.1194], ["N", 0.6667, 0.6667, 0.1194], ["N", 0.8333, 1.0, 0.1194], ["N", 0.6667, 0.1667, 0.1194], ["N", 0.8333, 0.5, 0.1194], ["N", 0.0, 0.8333, 0.1194], ["N", 1.0, 0.3333, 0.1194], ["Ga", 0.1667, 0.6667, 0.1594], ["Ga", 0.3333, 1.0, 0.1594], ["Ga", 0.1667, 0.1667, 0.1594], ["Ga", 0.3333, 0.5, 0.1594], ["Ga", 0.5, 0.8333, 0.1594], ["Ga", 0.5, 0.3333, 0.1594], ["Ga", 0.6667, 0.6667, 0.1594], ["Ga", 0.8333, 1.0, 0.1594], ["Ga", 0.6667, 0.1667, 0.1594], ["Ga", 0.8333, 0.5, 0.1594], ["Ga", 0.0, 0.8333, 0.1594], ["Ga", 1.0, 0.3333, 0.1594], ["N", 0.0, 0.5, 0.1725], ["N", 0.1667, 0.8333, 0.1725], ["N", 0.0, 0.0, 0.1725], ["N", 0.1667, 0.3333, 0.1725], ["N", 0.3333, 0.6667, 0.1725], ["N", 0.3333, 0.1667, 0.1725], ["N", 0.5, 0.5, 0.1725], ["N", 0.6667, 0.8333, 0.1725], ["N", 0.5, 0.0, 0.1725], ["N", 0.6667, 0.3333, 0.1725], ["N", 0.8333, 0.6667, 0.1725], ["N", 0.8333, 0.1667, 0.1725], ["Ga", 0.0, 0.5, 0.2126], ["Ga", 0.1667, 0.8333, 0.2126], ["Ga", 0.0, 0.0, 0.2126], ["Ga", 0.1667, 0.3333, 0.2126], ["Ga", 0.3333, 0.6667, 0.2126], ["Ga", 0.3333, 0.1667, 0.2126], ["Ga", 0.5, 0.5, 0.2126], ["Ga", 0.6667, 0.8333, 0.2126], ["Ga", 0.5, 0.0, 0.2126], ["Ga", 0.6667, 0.3333, 0.2126], ["Ga", 0.8333, 0.6667, 0.2126], ["Ga", 0.8333, 0.1667, 0.2126], ["N", 0.1667, 0.6667, 0.2257], ["N", 0.3333, 1.0, 0.2257], ["N", 0.1667, 0.1667, 0.2257], ["N", 0.3333, 0.5, 0.2257], ["N", 0.5, 0.8333, 0.2257], ["N", 0.5, 0.3333, 0.2257], ["N", 0.6667, 0.6667, 0.2257], ["N", 0.8333, 1.0, 0.2257], ["N", 0.6667, 0.1667, 0.2257], ["N", 0.8333, 0.5, 0.2257], ["N", 0.0, 0.8333, 0.2257], ["N", 1.0, 0.3333, 0.2257], ["H", 0.3333, 1.0, 0.2466], ["H", 0.1667, 0.1667, 0.2466], ["H", 0.3333, 0.5, 0.2466], ["H", 0.5, 0.8333, 0.2466], ["H", 0.6667, 0.6667, 0.2466], ["H", 0.6667, 0.1667, 0.2466], ["H", 0.8333, 0.5, 0.2466], ["H", 0.0, 0.8333, 0.2466], ["H", 1.0, 0.3333, 0.2466], ["O", 0.5733, 0.1506, 0.9166], ["Ga", 0.2148, 0.0896, 0.6869], ["Ga", 0.1127, 0.3465, 0.6816], ["N", 0.0369, 0.5112, 0.6135], ["O", 0.8606, 0.8555, 0.876], ["Ga", 0.6695, 0.1699, 0.7907], ["Er", 0.0537, 0.3056, 0.8357], ["Er", 0.4937, 0.2335, 0.8338], ["O", 0.4694, 0.6913, 0.8104], ["O", 0.3527, 0.6644, 0.6106], ["N", 0.3624, 0.9001, 0.7557], ["O", 0.8036, 0.4046, 0.7283], ["O", 0.2535, 0.5842, 0.7615], ["Ga", 0.6228, 0.1584, 0.6349], ["N", 0.1695, 0.8223, 0.9567], ["Ga", 0.1899, 0.9911, 0.9408], ["O", 0.3885, 0.2602, 0.8684], ["Ga", 0.4388, 0.6621, 0.7727], ["Ga", 0.493, 0.924, 0.878], ["O", 0.4473, 0.5084, 0.7632], ["O", 0.682, 0.1317, 0.7537], ["N", 0.1275, 0.0683, 0.7194], ["Ga", 0.5113, 0.8251, 0.6249], ["O", 0.2662, 0.4564, 0.8493], ["Ga", 0.9924, 0.1612, 0.947], ["Ga", 0.1046, 0.7496, 0.6957], ["O", 0.5919, 0.4236, 0.9103], ["O", 0.0923, 0.3014, 0.7181], ["O", 0.2458, 0.7862, 0.8075], ["Ga", 0.009, 0.8326, 0.8872], ["O", 0.2517, 0.9398, 0.6946], ["O", 0.0023, 0.9925, 0.9626], ["Ga", 0.7167, 0.7702, 0.7407], ["N", 0.3326, 0.1627, 0.9586], ["O", 0.1158, 0.2453, 0.7964], ["Ga", 0.9698, 0.0804, 0.7196], ["O", 0.291, 0.3284, 0.9101], ["O", 0.5049, 0.4837, 0.6156], ["O", 0.2353, 0.6783, 0.7071], ["Ga", 0.209, 0.1596, 0.8851], ["O", 0.726, 0.6118, 0.7454], ["Ga", 0.8306, 0.3542, 0.9498], ["Ga", 0.1347, 0.1418, 0.6288], ["Ga", 0.6697, 0.9134, 0.6835], ["Ga", 0.6697, 0.7615, 0.8865], ["O", 0.5151, 0.0106, 0.8063], ["O", 0.893, 0.9212, 0.7453], ["O", 0.3091, 0.0897, 0.814], ["O", 0.9748, 0.9968, 0.6103], ["O", 0.1918, 0.5969, 0.9028], ["O", 0.7084, 0.0721, 0.6586], ["Ga", 0.3022, 0.6749, 0.6735], ["O", 0.6685, 0.8254, 0.6103], ["O", 0.9506, 0.3441, 0.6708], ["O", 0.7878, 0.846, 0.6612], ["N", 0.1536, 0.9941, 0.9043], ["O", 0.7027, 0.706, 0.9223], ["Ga", 0.8653, 0.5933, 0.7298], ["O", 0.4868, 0.4813, 0.9611], ["Ga", 0.5485, 0.3277, 0.6817], ["O", 0.4855, 0.794, 0.6616], ["Ga", 0.1869, 0.4922, 0.6251], ["O", 0.8286, 0.6711, 0.963], ["N", 0.6056, 0.5096, 0.6658], ["Ga", 0.496, 0.3888, 0.7805], ["O", 0.8411, 0.3735, 0.9134], ["O", 0.8899, 0.2211, 0.8693], ["O", 0.4935, 0.4265, 0.8184], ["N", 0.8473, 0.6622, 0.6176], ["Ga", 0.7397, 0.2041, 0.8515], ["O", 0.5484, 0.9563, 0.7063], ["O", 0.356, 0.2735, 0.6715], ["N", 0.3541, 0.7765, 0.8563], ["O", 0.2912, 0.1386, 0.611], ["O", 0.4292, 0.8641, 0.9147], ["Ga", 0.2235, 0.7218, 0.7445], ["Ga", 0.9896, 0.6764, 0.9471], ["Ga", 0.4408, 0.0296, 0.694], ["Ga", 0.7388, 0.685, 0.6819], ["O", 0.0673, 0.1463, 0.8639], ["O", 0.3219, 0.2502, 0.7666], ["Ga", 0.0635, 0.9092, 0.7426], ["Ga", 0.6742, 0.4849, 0.6301], ["O", 0.174, 0.3231, 0.6107], ["Ga", 0.1952, 0.1321, 0.7923], ["O", 0.8136, 0.19, 0.6124], ["O", 0.1753, 0.8369, 0.6117], ["O", 0.5209, 0.0316, 0.9646], ["N", 0.5022, 0.6017, 0.8733], ["N", 0.8787, 0.0424, 0.9209], ["Er", 0.6415, 0.9955, 0.9313], ["O", 0.3244, 0.6541, 0.9611], ["O", 0.9845, 0.5168, 0.963], ["O", 0.0395, 0.7306, 0.8611], ["O", 0.0477, 0.1862, 0.6571], ["O", 0.9522, 0.673, 0.9111], ["O", 0.6832, 0.3026, 0.6622], ["O", 0.1318, 0.9547, 0.7777], ["Ga", 0.5415, 0.95, 0.7449], ["O", 0.5511, 0.0982, 0.8605], ["O", 0.6545, 0.7571, 0.7048], ["O", 0.1562, 0.3034, 0.9621], ["Ga", 0.4293, 0.8325, 0.8204], ["Ga", 0.8308, 0.8308, 0.6263], ["O", 0.6879, 0.8751, 0.9629], ["Ga", 0.5123, 0.1823, 0.9496], ["O", 0.8199, 0.0681, 0.7039], ["Er", 0.7721, 0.2404, 0.698], ["O", 0.8511, 0.2019, 0.9628], ["O", 0.4412, 0.0584, 0.6545], ["Ga", 0.8788, 0.0475, 0.8816], ["N", 0.6014, 0.2975, 0.7819], ["Er", 0.2157, 0.3643, 0.7563], ["Ga", 0.4465, 0.5453, 0.8345], ["O", 0.1444, 0.7033, 0.6606], ["Ga", 0.1631, 0.7089, 0.8403], ["O", 0.5179, 0.9873, 0.6107], ["Ga", 0.2814, 0.9933, 0.6338], ["O", 0.5886, 0.8152, 0.757], ["Ga", 0.3025, 0.953, 0.7874], ["N", 0.5363, 0.2105, 0.7104], ["N", 0.2674, 0.493, 0.6608], ["O", 0.8073, 0.2218, 0.8164], ["Ga", 0.2792, 0.7281, 0.9329], ["O", 0.7304, 0.3677, 0.8623], ["Ga", 0.3244, 0.3264, 0.9466], ["Ga", 0.8907, 0.1944, 0.6455], ["N", 0.6655, 0.9311, 0.885], ["Ga", 0.6259, 0.2757, 0.7444], ["Ga", 0.035, 0.6652, 0.6285], ["Er", 0.974, 0.5239, 0.8824], ["O", 0.1446, 0.0095, 0.653], ["Ga", 0.664, 0.3115, 0.8972], ["Ga", 0.6599, 0.535, 0.9422], ["N", 0.6684, 0.3588, 0.9616], ["O", 0.0653, 0.5136, 0.8442], ["Ga", 0.4538, 0.4254, 0.8882], ["N", 0.057, 0.732, 0.7353], ["Ga", 0.8252, 0.8702, 0.941], ["Ga", 0.4184, 0.4538, 0.6526], ["O", 0.6408, 0.3184, 0.6117], ["O", 0.8937, 0.672, 0.6924], ["Ga", 0.3156, 0.6063, 0.8747]]}, "definitions": "The barrier for holes is the channel's valence edge less the insulator's, and that for electrons is the insulator's conduction edge less the channel's. By our own rule, the glass's valence edge passes over one filled level for every 20 anions, which in oxides usually puts it 0.2 to 0.7 eV under the highest, and with nitrogen can put it further. Its conduction edge passes over up to as many empty levels that are spread over fewer than ten atoms.", "run_times": ["r²SCAN and HSE06 on the channel's crystal in our DFT code (4 atoms): 11 s on 16 vCPUs (Intel Xeon).", "melt, quench and vibrations of the glass with PET-MAD, 6 runs (123 atoms): 2,639 to 4,099 s each on 4 vCPUs (AMD EPYC).", "r²SCAN relaxation of the glass in our DFT code, 6 runs (123 atoms): 236 to 923 s each on 16 vCPUs (Intel Xeon).", "levels of the glass in our DFT code, once with HSE06 and twice with dielectric-dependent PBE0, 6 runs (123 atoms): 401 to 797 s each on 16 vCPUs (AMD EPYC, Intel Xeon).", "melt and quench of the insulator on the channel with PET-MAD, 10 runs (311 atoms): 807 to 2,038 s each on 16 vCPUs (AMD EPYC, Intel Xeon).", "r²SCAN relaxation of the stack in our DFT code, 10 runs (401 atoms): 485 to 1,051 s each on 16 vCPUs (AMD EPYC, Intel Xeon)."]}